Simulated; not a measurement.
{"formula": "Ba3Tm4O9", "space_group": "R32", "property": "effective masses", "method": {"name": "r²SCAN without spin–orbit coupling or phonons, as the bare bands' conductivity masses, averaged over each edge's carriers at 300 K", "program": "Our DFT code and BoltzTraP2 26.3.1"}, "notes": ["A carrier's mass is the harmonic mean over directions.", "The distance to the next band is the least at one k-point, among the states within 0.1 eV of the edge.", "Real 4f levels, which are left out, can lie within the gap, and then take the place of a band edge.", "The remaining notes are on the crystal's structure and ground state.", "A real form can lie above another if it is made at high pressure or temperature. DFT can also misrank two forms, as r²SCAN puts rutile above anatase, and hcp Co above bcc.", "Tm is calculated as trivalent, with its 4f electrons held in the core, so their moment and levels are left out. Its PAW file is pslibrary's, regenerated with an added f projector that was set by agreement with VASP.", "Tm's empty 4f level may really lie below the conduction band, and narrow the gap.", "The gap in r²SCAN is usually too narrow, unless a real 4f level lies inside it."], "caution": "Some of these results are doubtful; see the notes after them.", "structure": {"cell": {"a": 6.012, "c": 24.972}, "sites": [["Ba", "3a", 0, 0, 0], ["Ba", "6c", 0, 0, 0.418], ["Tm", "6c", 0, 0, 0.1571], ["Tm", "6c", 0, 0, 0.2819], ["O", "9d", 0.5519, 0, 0], ["O", "18f", 0.0129, 0.4593, 0.4438]], "relaxed_in": "r²SCAN", "starting_structure": "a measured one from the Crystallography Open Database"}, "values": {"electron_mass_mₑ": 1.1, "electron_masses_by_direction_mₑ": {"in the ab plane": 1.5, "along c": 0.72}, "electron_density_of_states_mass_mₑ": 1.0, "effective_density_of_conduction_states_at_300_K_per_cm3": 2.7e+19, "conduction_bottom_at": "Γ", "distance_to_the_next_conduction_band_eV": 0.94, "hole_mass_mₑ": 3.5, "hole_masses_by_direction_mₑ": {"in the ab plane": 5.2, "along c": 2.2}, "hole_density_of_states_mass_mₑ": 3.2, "effective_density_of_valence_states_at_300_K_per_cm3": 1.5e+20, "valence_top_at": "Γ", "distance_to_the_next_valence_band_eV": 0.05}, "ground_state": {"method": "r²SCAN", "program": "our DFT code", "energy_above_hull_meV_per_atom": 10, "magnetic_order_without_4f_moments": "none"}, "notes_on_the_results": {"notes": ["The remaining notes are on the crystal's structure and ground state.", "The crystal's relaxation began in space group R3 with 16 atoms in the primitive cell, and ended within 0.03 Å of the higher symmetry of space group R32.", "The crystal lies 10 meV per atom above another structure of this formula, one from our own calculations in space group R3."], "on_the_method": {"known_error": "We have no test on bands as narrow as its holes', whose masses depend strongly on the functional, and whose real carriers often hop as small polarons."}}, "run_times": {"this_property": ["Our DFT code, r²SCAN single point with band energies, 2 runs (16 atoms, 49 k-points): 21 s (bands at 38 k-points) and 26 s (bands at 35 k-points) on 4 vCPUs (AMD EPYC).", "Our DFT code, r²SCAN single point with band energies, 4 runs (16 atoms, 49 k-points): from 23 s (bands at 267 k-points) to 43 s (bands at 320 k-points) on 16 vCPUs (AMD EPYC), summing to 2.1 min.", "BoltzTraP2, band interpolation and Boltzmann transport (16 atoms, 10 bands, 529 irreducible k-points): 17 s on 4 vCPUs (AMD EPYC).", "Together these used 38 vCPU-minutes."]}}